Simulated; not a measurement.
{"formula": "Ca2Pt2AlSn3", "space_group": "Cm", "property": "optical response and colour of a metal", "method": {"name": "r²SCAN", "program": "dft", "known_error": "In our tests on 21 metals, its reflectance near 633 nm missed the measured one by 4 percentage points in the median, but by 19 to 28 in copper, TiN and AuAl₂, and in an earlier test by 38 in VN."}, "notes": ["The spectrum is that of independent particles, without local fields or spin–orbit coupling. The free electrons' damping isn't calculated, but taken as 0.1 eV. The transitions between bands are smeared by 0.1 eV, and their lifetimes, which would smooth peaks and dips, are left out.", "A reflectance is a flat surface's at normal incidence, and the colour is that of its mirror reflection in daylight. They and ε are means over polarisations. The film is free-standing and has that mean ε, and the sunlight is AM1.5G. The sphere is far smaller than the wavelength, and a value for a range is a mean over photon energy.", "The lowest plasmon is taken as the first energy at which ε₁ rises through zero with an ε₂ under 2, or under 5 if that zero is sharp. The strongest peak of energy loss can lie far higher. Over 8 eV ε₁ often grazes zero, so the plasmon can be many eV wide, and another zero could have counted. Its energy hasn't been tested against measurement."], "values": {"unscreened_plasma_energy_of_free_electrons_eV": 3.94, "least_unscreened_plasma_energy_over_polarisations_eV": 3.52, "polarisation_of_plasmon_and_onset": "in the direction in which the crystal conducts best", "lowest_plasmon_eV": 13.94, "interband_onset_eV": null, "reflectance_percent": {"450 nm": 54, "550 nm": 51, "633 nm": 52, "650 nm": 52}, "permittivity_at_633_nm": {"ε1": 2.7, "ε2": 20}, "interband_ε2": {"0.5 eV": 29, "0.75 eV": 29, "1 eV": 25, "1.25 eV": 23, "1.5 eV": 20, "2 eV": 20, "3 eV": 13, "5 eV": 6.8}, "colour_CIELAB": {"L*": 77, "a*": 2, "b*": -1, "C*": 2}, "sunlight_absorbed_by_an_opaque_piece_percent": 45, "daylight_through_a_10_nm_film_percent": 24, "width_of_hyperbolic_range_eV": 0.0, "absorption_of_a_small_sphere_in_water_um2_per_um3": {"400 to 700 nm": 15, "700 to 1350 nm": 6.1}, "mean_interband_ε2_from_800_to_2500_nm": 25}, "structure": {"cell": {"a": 10.893, "b": 4.349, "c": 7.412, "beta": 89.62}, "sites": [["Ca", "2a", 0, 0, 0], ["Ca", "2a", 0.1357, 0, 0.5195], ["Pt", "2a", 0.2706, 0, 0.9869], ["Pt", "2a", 0.8486, 0, 0.5037], ["Al", "2a", 0.7323, 0, 0.8055], ["Sn", "2a", 0.4207, 0, 0.2935], ["Sn", "2a", 0.4301, 0, 0.7038], ["Sn", "2a", 0.7012, 0, 0.1995]], "relaxed_in": "r²SCAN", "starting_structure": "a calculated one from the Open Quantum Materials Database"}, "ground_state": {"method": "r²SCAN", "program": "dft", "energy_above_hull_meV_per_atom": 42, "magnetic_order": "none"}, "notes_on_the_results": {"notes": ["The free electrons' plasma energy is 3.94 eV (4.2 along b, 4.0 nearly perpendicular to the ab plane and 3.5 at 6° from a). The plasmon is given for light polarised in the direction in which the crystal conducts best. That polarisation's ε₁ first rises through zero at 1.38 eV, but with an ε₂ of 14 that is too damped to count as a plasmon. The lowest zero that is sharp, or has little loss, is the plasmon at 13.94 eV.", "For light polarised in the direction in which the crystal conducts best, the ε₂ of the transitions between bands is already over 1 at 0.3 eV, the lowest energy that is looked at, so no onset is given. A clear window, in which it stays under 1 just above the plasmon, is looked for only where the plasmon lies under 5 eV.", "At 633 nm, by axis, ε is −2.8 + 21i at 21° from a, 3.5 + 23i at 21° from c and 7.4 + 16i along b. Depending on the polarisation, the reflectance runs from 45 to 55%, a contrast of 10 points.", "The absorption of a small sphere of it in water has no strong, clear peak between 0.5 and 5 eV, but rises to 73 μm² per μm³ by 5 eV. The sphere's plasmon needs ε₁ near −3.5 and a small ε₂.", "From 0.63 eV to 3.97 eV, ε₁ is negative for one polarisation and positive for another, and that is the widest of several such stretches. But to count as hyperbolic it has to be larger in size than ε₂ in both, and no such range is 0.05 eV wide. Within that stretch it comes nearest at 0.94 eV, where ε is −8.0 + 22i along b and 11 + 30i at 3° from a."]}, "run_times": {"this_property": ["r²SCAN single point with independent-particle optics (8 atoms, 320 k-points, 80-point k-mesh for the optics, 122 bands, k·p interpolation between the k-points): 1.8 min on 4 vCPUs (AMD EPYC)."]}}